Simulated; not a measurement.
{"formula": "ZnS", "space_group": "P6_3mc", "property": "Bader charges", "method": {"name": "r²SCAN, with Bader's analysis of the density", "program": "our DFT code", "known_error": "In our tests on over 100 crystals, our DFT code's and VASP's mean charges of an element differed by 0.01 e in the median, and by about 0.3 e at most, in perchlorates, where our DFT code's match a calculation with all the electrons."}, "notes": ["A Bader charge is not an oxidation state: in a salt it's usually smaller, and in an alloy it also counts how the atoms share the space.", "Our own script averages the atoms' charges, and gives any maximum of the density on a bond between two like atoms of a non-metal or metalloid to those atoms.", "The remaining notes are on the crystal's structure and ground state.", "The gap in r²SCAN is typically 20 to 30% too narrow, by our tests."], "structure": {"cell": {"a": 3.811, "c": 49.799}, "sites": [["Zn", "2a", 0, 0, 0], ["Zn", "2a", 0, 0, 0.1252], ["Zn", "2a", 0, 0, 0.3126], ["Zn", "2b", "1/3", "2/3", 0.0626], ["Zn", "2b", "1/3", "2/3", 0.2501], ["Zn", "2b", "1/3", "2/3", 0.4375], ["Zn", "2b", "1/3", "2/3", 0.6876], ["Zn", "2b", "1/3", "2/3", 0.875], ["S", "2a", 0, 0, 0.0469], ["S", "2a", 0, 0, 0.172], ["S", "2a", 0, 0, 0.3594], ["S", "2b", "1/3", "2/3", 0.1095], ["S", "2b", "1/3", "2/3", 0.297], ["S", "2b", "1/3", "2/3", 0.4844], ["S", "2b", "1/3", "2/3", 0.7345], ["S", "2b", "1/3", "2/3", 0.9219]], "relaxed_in": "r²SCAN", "starting_structure": "a measured one from the Crystallography Open Database"}, "values": {"mean_charges_e": {"Zn": 0.96, "S": -0.96}, "mean_basin_volumes_Å3": {"Zn": 13.1, "S": 26.0}}, "ground_state": {"method": "r²SCAN", "program": "our DFT code", "energy_above_hull_meV_per_atom": 0, "magnetic_order": "none"}, "run_times": {"this_property": ["Our DFT code, r²SCAN single point with Bader charges (32 atoms, 100 k-points): 15 s on 16 vCPUs (AMD EPYC)."]}}